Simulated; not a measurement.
{"formula": "Ag7Zn5Sn", "space_group": "Imm2", "property": "optical response and colour of a metal", "method": {"name": "r²SCAN", "program": "dft", "known_error": "In our tests on 21 metals, its reflectance near 633 nm missed the measured one by 4 percentage points in the median, but by 19 to 28 in copper, TiN and AuAl₂, and in an earlier test by 38 in VN."}, "notes": ["The spectrum is that of independent particles, without local fields or spin–orbit coupling. The free electrons' damping isn't calculated, but taken as 0.1 eV. The transitions between bands are smeared by 0.1 eV, and their lifetimes, which would smooth peaks and dips, are left out.", "A reflectance is a flat surface's at normal incidence, and the colour is that of its mirror reflection in daylight. They and ε are means over polarisations. The film is free-standing and has that mean ε, and the sunlight is AM1.5G. The sphere is far smaller than the wavelength, and a value for a range is a mean over photon energy.", "r²SCAN puts the filled d bands of Ag too high, so any transitions from them begin too low, in a true metal by some tenths of an eV.", "The lowest plasmon is taken as the first energy at which ε₁ rises through zero with an ε₂ under 2, or under 5 if that zero is sharp. The strongest peak of energy loss can lie far higher. Over 8 eV ε₁ often grazes zero, so the plasmon can be many eV wide, and another zero could have counted. Its energy hasn't been tested against measurement.", "The remaining notes are on the crystal's structure and ground state.", "r²SCAN puts grey tin, the reference for Sn, about 0.1 eV per atom too far below white tin, the metal (against the real difference in Mehl et al., arXiv:2010.07168). So a metal's formation energy can be about 0.1 eV too high for each Sn atom, as our fit to measured intermetallics also finds, with a wide scatter. That changes its energy above the hull only where elemental Sn is a competing phase."], "values": {"unscreened_plasma_energy_of_free_electrons_eV": 4.86, "least_unscreened_plasma_energy_over_polarisations_eV": 4.62, "polarisation_of_plasmon_and_onset": "along b", "lowest_plasmon_eV": 9.43, "interband_onset_eV": null, "reflectance_percent": {"450 nm": 76, "550 nm": 76, "633 nm": 76, "650 nm": 75}, "permittivity_at_633_nm": {"ε1": -24, "ε2": 29}, "interband_ε2": {"0.5 eV": 128, "0.75 eV": 88, "1 eV": 63, "1.25 eV": 39, "1.5 eV": 37, "2 eV": 26, "3 eV": 8.5, "5 eV": 3.5}, "plasmonic_quality_−ε1/ε2_at_633_nm": 0.82, "colour_CIELAB": {"L*": 90, "a*": 0, "b*": 0, "C*": 0}, "sunlight_absorbed_by_an_opaque_piece_percent": 24, "daylight_through_a_10_nm_film_percent": 16, "width_of_hyperbolic_range_eV": 0.0, "absorption_of_a_small_sphere_in_water_um2_per_um3": {"400 to 700 nm": 10, "700 to 1350 nm": 2.9}, "mean_interband_ε2_from_800_to_2500_nm": 66}, "structure": {"cell": {"a": 5.193, "b": 9.085, "c": 9.335}, "sites": [["Ag", "2a", 0, 0, 0], ["Ag", "2a", 0, 0, 0.297], ["Ag", "2b", 0, 0.5, 0.3748], ["Ag", "4d", 0, 0.2976, 0.1443], ["Ag", "4d", 0, 0.3453, 0.6481], ["Zn", "2b", 0, 0.5, 0.9113], ["Zn", "8e", 0.2503, 0.2536, 0.8971], ["Sn", "2a", 0, 0, 0.6363]], "relaxed_in": "r²SCAN", "starting_structure": "a calculated one from the Alexandria database"}, "ground_state": {"method": "r²SCAN", "program": "dft", "energy_above_hull_meV_per_atom": 46, "magnetic_order": "none"}, "notes_on_the_results": {"notes": ["The free electrons' plasma energy is 4.86 eV (4.6 along a, 5.2 along b and 4.7 along c). The plasmon is given for light polarised along b, where the crystal conducts best. With the transitions between bands, the lowest plasmon lies at 9.43 eV, where that polarisation's ε₁ rises through zero and ε₂, with the free electrons' part, is 1.7.", "For light polarised along b, the ε₂ of the transitions between bands is already over 1 at 0.3 eV, the lowest energy that is looked at, so no onset is given. A clear window, in which it stays under 1 just above the plasmon, is looked for only where the plasmon lies under 5 eV.", "At 633 nm, depending on the polarisation, it reflects 78% along a, 76% along b and 74% along c, a contrast of 5 points by the unrounded values.", "The absorption of a small sphere of it in water has no strong, clear peak between 0.5 and 5 eV, but rises to 148 μm² per μm³ by 5 eV. The sphere's plasmon needs ε₁ near −3.5 and a small ε₂."]}, "run_times": {"this_property": ["r²SCAN single point with independent-particle optics (13 atoms, 320 k-points, 80-point k-mesh for the optics, 171 bands, k·p interpolation between the k-points): 4.2 min on 4 vCPUs (Intel Xeon)."]}}